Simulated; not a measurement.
{"formula": "Ba2IrS", "space_group": "P2_1/m", "property": "Bader charges", "method": {"name": "r²SCAN+rVV10, with Bader's analysis of the density", "program": "our DFT code", "known_error": "In our tests on over 100 crystals, our DFT code's and VASP's mean charges of an element differed by 0.01 e in the median, and by about 0.3 e at most, in perchlorates, where our DFT code's match a calculation with all the electrons."}, "notes": ["Sites are numbered by element in the order of the structure's list, and are given only where an element's atoms differ by 0.05 e or more.", "A Bader charge is not an oxidation state: in a salt it's usually smaller, and in an alloy it also counts how the atoms share the space.", "Our own script averages the atoms' charges, and gives any maximum of the density on a bond between two like atoms of a non-metal or metalloid to those atoms.", "Electrons between the atoms, as in an electride, count as an atom's unless the density has a maximum there.", "The values leave out spin–orbit coupling."], "values": {"mean_charges_e": {"Ba": 1.32, "Ir": -1.2, "S": -1.44}, "charges_of_unlike_sites_e": {"Ba1": 1.27, "Ba2": 1.37}, "mean_basin_volumes_Å3": {"Ba": 28.2, "Ir": 33.2, "S": 34.2}}, "structure": {"cell": {"a": 6.138, "b": 4.611, "c": 9.06, "beta": 104.89}, "sites": [["Ba", "2e", 0.1463, 0.25, 0.1692], ["Ba", "2e", 0.3069, 0.25, 0.6595], ["Ir", "2e", 0.5603, 0.25, 0.0209], ["S", "2e", 0.7819, 0.25, 0.5901]], "relaxed_in": "r²SCAN+rVV10", "starting_structure": "a calculated one from the Open Quantum Materials Database"}, "ground_state": {"method": "r²SCAN+rVV10", "program": "our DFT code", "energy_above_hull_meV_per_atom": 99, "magnetic_order": "none"}, "run_times": {"this_property": ["Our DFT code, r²SCAN+rVV10 single point with Bader charges (8 atoms, 378 k-points): 13 s on 16 vCPUs (AMD EPYC)."]}}